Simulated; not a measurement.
{"formula": "VRuAs", "space_group": "F-43m", "property": "Pockels effect", "method": {"name": "r²SCAN perturbation theory for χ⁽²⁾, the Raman tensors, the Born charges and the vibrations at Γ, in a clamped cell at 0 K and at low optical frequency", "program": "The DFT code, with our own scripts for combining those by Veithen, Gonze and Ghosez's formula", "known_error": "In our tests on three crystals whose gaps in r²SCAN are under 1.5 eV, CdSe's r was 0.9 times the measured one, GaAs's 1.4 times, and CuCl's had the wrong sign."}, "notes": ["r is in Voigt's notation, with x, y and z along a, b and c. Symmetry gives the entries that aren't listed, and all change sign in the inverted crystal.", "Each largest value is over all polarisations of the light and directions of the field. The field's sense, which isn't given, is the one that makes r positive, and its parts' signs follow that.", "A field E changes the refractive index n by −n³rE/2.", "A direction in square brackets is a lattice vector's."], "caution": "The crystal's structure or ground state is in some doubt; see the notes after the results.", "values": {"largest_r_pm_per_V": 1.27, "largest_n3r_pm_per_V": 163, "largest_n3r_over_the_permittivity_along_the_field_pm_per_V": 3.63, "of_the_largest_r": {"light_polarised": "along [111]", "field": "along [111]", "electrons_part_pm_per_V": 0.17, "ions_part_pm_per_V": 1.1, "clamped_permittivity_along_the_field": 45.0, "vibrations_that_give_most": [{"frequency_cm-1": 259, "part_pm_per_V": 0.64, "kinetic_energy": "55% on Ru, 28% on As and 17% on V"}, {"frequency_cm-1": 217, "part_pm_per_V": 0.47, "kinetic_energy": "61% on V and 39% on As"}]}, "r_pm_per_V": {"r41": -1.1}, "electrons_parts_pm_per_V": {"r41": -0.14}, "ions_parts_pm_per_V": {"r41": -0.96}, "refractive_index": 5.044}, "structure": {"cell": {"a": 5.75}, "sites": [["V", "4a", 0, 0, 0], ["Ru", "4c", 0.25, 0.25, 0.25], ["As", "4b", 0.5, 0.5, 0.5]], "relaxed_in": "r²SCAN", "starting_structure": "a calculated one from the Open Quantum Materials Database"}, "ground_state": {"method": "r²SCAN", "program": "dft", "energy_above_hull_meV_per_atom": 0, "magnetic_order": "none"}, "notes_on_the_results": {"notes": ["The electrons' response keeps r²SCAN's own gap, which is about 0.4 eV on its k-mesh, though a mesh can miss the band edges. The cell is clamped, as above its acoustic resonances, so the part that a piezoelectric strain adds is left out.", "The product n³r is largest for about the same light and field as r.", "The ratio of n³r to the clamped permittivity along the field is largest for about the same light and field as r.", "The remaining notes are on the crystal's structure and ground state.", "Learned potentials relaxed some other structures of this formula and put them higher, and DFT didn't calculate them, so one may still be lower.", "In r²SCAN, a gap as narrow as this crystal's is often half the real one, or less."]}, "run_times": {"this_property": ["r²SCAN DFPT Raman tensors and χ⁽²⁾ with their ground state (3 atoms, 6×6×6 k-mesh, 8×8×8 k-mesh for the density and further k-points of its own for the field's response): 33 s on 16 vCPUs (AMD EPYC).", "r²SCAN DFPT Γ-point phonons, permittivity and Born charges with their ground state (3 atoms, 8×8×8 k-mesh, further k-points of its own for the field's response): 19 s on 4 vCPUs (AMD EPYC).", "Together these used 10 vCPU-minutes."]}}